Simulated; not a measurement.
{"formula": "AgCrO4", "space_group": "P2_1/c", "property": "a calculation that gave no result", "of": {"calculation": "a fit to the energies of spin orders", "settings": {"transition": "Néel"}}, "method": {"name": "a fit to the energies of spin orders, for the crystal as relaxed in r²SCAN", "program": "The DFT code for the ground state"}, "notes": ["The remaining notes are on the crystal's structure and ground state.", "r²SCAN can choose the wrong magnetic order, or give one to a crystal that really has none."], "caution": "The crystal's structure or ground state is in some doubt; see the notes after the results.", "structure": {"cell": {"a": 5.336, "b": 8.566, "c": 8.67, "beta": 120.44}, "sites": [["Ag", "4e", 0.0489, 0.0029, 0.3215], ["Cr", "4e", 0.3482, 0.7048, 0.6137], ["O", "4e", 0.185, 0.6136, 0.0711], ["O", "4e", 0.165, 0.5938, 0.4404], ["O", "4e", 0.3228, 0.2252, 0.8415], ["O", "4e", 0.3497, 0.6289, 0.7883]], "relaxed_in": "r²SCAN", "starting_structure": "a calculated one from the Materials Project"}, "ground_state": {"method": "r²SCAN", "program": "dft", "energy_above_hull_meV_per_atom": 61, "magnetic_order": "antiferromagnetic"}, "notes_on_the_results": {"notes": ["The calculation in r²SCAN gave no ordering temperature. The couplings were to be fitted to the energies of collinear orders. 14 runs were made, in cells of up to 48 atoms, of which 8 are left out, for moments that changed their sizes or directions. The k-meshes have 30 to 60 points. That leaves too few to fix the couplings, so there are no values. Spins that turn over or change size with their order don't follow a Heisenberg model.", "The remaining notes are on the crystal's structure and ground state.", "The crystal's relaxation moved far from the starting structure.", "Another structure of this formula, one from the Materials Project in space group Cmcm, lies 7 meV per atom below the crystal.", "Without a U, the gap in r²SCAN of a compound with moments on an open d shell can be several times too narrow."]}, "run_times": {"this_calculation": ["r²SCAN single point, 22 runs (spin-polarised): from 12 s (24 atoms, 60 k-points) to 1.9 min (48 atoms, 40 k-points) on 16 vCPUs, summing to 14 min."]}}